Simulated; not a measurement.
{"material": "amorphous SiO₂/largely crystalline HfO₂ with an oxide layer of 75% Gd and 25% Zr", "family": "dipole layers between amorphous silica and largely crystalline hafnia", "design": {"dopant": "Zr", "codopant": "Gd", "share": 75}, "added_cations_1e14_per_cm2": {"Gd": 5.44, "Zr": 1.81}, "method": "Learned potentials made this structure. NEP89 quenched the two films, and PET-MAD relaxed them, and then, with every mass set to 25 u, melted the middle of the stack at 5000 K, held it at 3200 K for 4.5 ps, cooled it to 1400 K in 9 ps and then to 100 K, and relaxed it. r²SCAN in VASP at 420 eV (PAW, Γ point, dipole correction) then relaxed it for up to 12 steps, towards 0.12 eV/Å. Atoms tagged 0 stayed where the potentials put them, and those tagged 2 moved as one body. A threshold shift is the vacuum step of a blank, which is the same stack with a layer of HfO₂, less this stack's. The learned potential is poor for open 4f shells, so it melted Y in place of Gd, and only the DFT relaxation tells the two apart. There Gd is trivalent, with its 4f electrons held in the core, so their levels are left out of the gap. Our DFT code has no PAW file of Eu, Gd or Yb with 4f in the core, so VASP calculated these cells. The undoped ones are our DFT code's.", "check_against_measurements": "This method missed its check: for six elements, differences between mean shifts were 0.32 V off, where 0.25 was allowed and predicting no change gives 0.44. That supports a large change's direction, and not its size. The other quantities are unchecked. Measured with Gd alone, in other stacks: about −0.35 V from a cap of unknown dose, though +0.11 V without the gate's silicon overlayer (Caraveo-Frescas et al., Applied Physics Letters, 2012). No measured shift was compared for Zr.", "limits": "There is no silicon channel, gate metal or fixed charge, and the layer was put at the interface by hand. The potentials have no explicit long-range electrostatics. PET-MAD's energies favour large dipoles more than r²SCAN's do, so it probably exaggerates differences between layers. The slab's free faces can set its gap. The melt's height is fixed by an assumed volume for each oxide, which the added thickness mostly repeats.", "note": "This is one small glass. Its step scatters from glass to glass by 0.6 to 1.2 V, depending on the layer, so only the mean of many is a prediction. A state's shares are of its weight inside VASP's PAW spheres, and another division would give other shares.", "zero_of_the_shifts": "The blank only adds HfO₂ to HfO₂, which should shift nothing, yet its vacuum step lies 0.26 ± 0.05 V from that of the stack with no layer, for an unknown cause. So the zero of these shifts is unsure by about that much, and those from the blank were mostly more negative than the measured ones. This layer's mean shift is negative from the blank and positive from the stack with no layer, so the calculation doesn't show which way it moves a threshold.", "threshold_shift_of_all_cells_V": {"mean": -0.244, "standard_error": 0.07, "cells": 128, "mean_from_the_stack_with_no_layer": 0.021}, "r2SCAN": {"vacuum_step_hafnia_less_silica_eV": -1.677, "slab_gap_eV": 4.24, "highest_filled_state_shares": {"Si": 0.0, "O": 0.92, "Hf": 0.05, "Zr": 0.0, "Gd": 0.03}, "lowest_empty_state_shares": {"Si": 0.0, "O": 0.14, "Hf": 0.86, "Zr": 0.0, "Gd": 0.0}, "threshold_shift_V": -0.724, "largest_force_left_eV_per_angstrom": 0.209, "dopants": {"Gd": {"effective_coordination_number": 5.48, "oxygen_bond_angstrom": 2.296, "share_of_its_oxygens_on_Si": 0.34, "share_of_its_oxygens_on_Hf": 0.83}, "Zr": {"effective_coordination_number": 4.88, "oxygen_bond_angstrom": 2.038, "share_of_its_oxygens_on_Si": 0.2, "share_of_its_oxygens_on_Hf": 0.7}}, "Si_O_Si_bridges": 39, "oxygens_on_one_Si": 17, "O_O_bonds": 0}, "structure_from_the_learned_potentials": {"cell_angstrom": [10.5, 10.5, 29.0], "elements": "Si O O O O O Si Si Si O O Si O O O O Si O Si O O Si Si O O O Si O O Si O O Si Si O Si O Si O O Si Si Si O O O O O Si O O O O O O O O O Si O O O Si O Si O Si O O O Si O Hf Hf Hf O O O O O O O O O O O O Hf Hf Hf O O Hf Hf Hf O Hf Hf O Hf Hf O O O O O Hf O O O Hf Hf O Hf O O O Hf O Hf O O O O O O O O Hf O O O O O O Hf Hf Hf O Hf O O O O Zr Gd O O O Zr O Gd O O O O Gd O O Gd Gd Gd O O O", "tags": "111000101110100101011000000101000111100011001001010100101011011010010101222211222112211111121122212121211122111121112212211112222212212122211122111111111111111111111", "positions_angstrom": [[9.144, 4.546, 11.098], [0.185, 4.11, 11.226], [4.188, 0.231, 9.619], [1.648, 9.165, 5.447], [3.771, 7.743, 5.069], [7.476, 1.032, 5.71], [3.188, 2.492, 11.955], [8.667, 5.42, 8.123], [7.381, 5.978, 13.158], [1.995, 1.728, 11.176], [6.63, 1.315, 13.594], [5.131, 8.196, 5.856], [6.606, 8.358, 15.962], [7.151, 5.95, 8.004], [3.136, 3.356, 7.013], [6.504, 7.265, 12.748], [9.757, 3.975, 6.101], [8.968, 5.206, 9.663], [4.71, 3.02, 6.985], [4.563, 2.404, 11.068], [1.936, 4.316, 9.228], [0.182, 9.459, 6.063], [2.316, 7.725, 5.766], [6.136, 0.165, 7.732], [9.752, 8.157, 5.726], [8.655, 4.036, 7.29], [6.038, 0.501, 6.173], [2.272, 9.631, 11.074], [9.465, 2.635, 5.296], [1.628, 4.683, 10.785], [4.958, 1.707, 6.047], [1.26, 6.576, 5.346], [10.224, 6.617, 5.911], [3.732, 9.373, 10.44], [3.393, 1.916, 13.41], [5.065, 1.64, 9.747], [6.612, 4.553, 13.433], [5.891, 5.716, 7.015], [1.317, 1.88, 8.314], [0.708, 3.971, 6.818], [7.132, 10.468, 8.981], [3.886, 3.136, 16.586], [0.189, 0.71, 8.473], [9.818, 6.382, 7.482], [4.901, 9.074, 14.141], [0.458, 9.828, 7.639], [9.933, 0.17, 5.347], [6.606, 1.103, 9.998], [9.016, 1.282, 6.064], [2.727, 4.082, 11.874], [6.062, 6.858, 5.84], [0.112, 0.388, 10.055], [9.345, 1.273, 7.684], [4.539, 5.926, 7.906], [3.646, 7.943, 9.655], [2.402, 7.455, 7.376], [0.857, 5.06, 14.18], [9.585, 5.311, 5.173], [1.165, 0.33, 11.323], [7.677, 4.824, 18.031], [4.741, 8.423, 7.427], [4.871, 9.071, 11.57], [7.944, 8.561, 16.763], [5.104, 2.772, 8.529], [5.082, 8.091, 12.85], [5.697, 9.625, 5.35], [1.774, 3.389, 7.883], [1.66, 6.228, 11.257], [5.662, 4.224, 6.415], [2.843, 4.351, 16.712], [3.788, 7.325, 8.183], [8.135, 9.358, 9.188], [4.379, 4.587, 23.491], [7.879, 9.84, 23.509], [6.128, 1.923, 22.394], [7.879, 0.808, 22.117], [4.007, 0.039, 19.107], [5.023, 0.093, 16.756], [6.13, 8.545, 23.878], [4.38, 3.334, 21.906], [7.882, 8.589, 21.924], [5.639, 5.986, 16.633], [3.047, 6.871, 15.876], [6.126, 5.734, 23.924], [6.125, 0.489, 23.93], [0.081, 0.954, 15.948], [6.007, 2.085, 20.189], [2.682, 6.166, 17.76], [4.488, 8.778, 19.862], [6.072, 6.066, 18.587], [6.129, 7.42, 20.206], [4.379, 0.807, 22.109], [7.696, 2.83, 13.243], [2.917, 0.33, 17.408], [4.378, 9.841, 23.506], [0.878, 0.808, 22.11], [0.878, 4.589, 23.496], [7.882, 3.404, 19.71], [4.381, 8.587, 21.922], [6.059, 0.834, 18.392], [7.877, 4.587, 23.494], [1.026, 7.494, 18.116], [2.628, 0.491, 23.927], [9.572, 2.067, 20.22], [6.339, 9.915, 19.79], [2.636, 2.562, 20.224], [2.63, 7.177, 22.403], [9.625, 3.295, 23.869], [1.319, 10.298, 18.499], [6.226, 4.605, 20.044], [4.449, 3.498, 19.859], [0.849, 8.696, 19.695], [9.632, 8.548, 23.88], [8.008, 8.773, 19.805], [7.659, 2.054, 18.14], [0.33, 2.772, 17.896], [7.879, 6.063, 22.111], [9.628, 1.926, 22.398], [10.182, 5.288, 16.49], [9.63, 7.178, 22.404], [2.63, 5.736, 23.924], [2.766, 9.567, 15.901], [9.606, 9.875, 19.727], [9.656, 7.43, 20.258], [9.374, 8.316, 15.96], [2.63, 3.296, 23.862], [0.874, 3.335, 21.912], [9.63, 0.49, 23.931], [2.629, 1.924, 22.392], [7.878, 3.335, 21.909], [2.678, 7.862, 20.259], [9.628, 5.736, 23.924], [0.88, 6.06, 22.11], [4.346, 7.819, 18.072], [0.879, 8.586, 21.922], [4.555, 8.156, 16.016], [0.878, 9.842, 23.505], [6.129, 7.178, 22.402], [6.127, 3.293, 23.863], [10.033, 6.46, 14.974], [4.518, 2.544, 18.032], [0.835, 7.686, 13.955], [4.38, 6.06, 22.105], [2.629, 8.548, 23.876], [0.75, 3.402, 19.758], [9.721, 0.88, 18.063], [8.655, 5.713, 12.167], [9.497, 4.563, 19.997], [8.324, 3.205, 11.411], [2.1, 6.316, 13.198], [0.54, 0.123, 12.783], [4.848, 0.884, 14.581], [8.083, 6.191, 14.625], [5.203, 3.102, 15.647], [3.966, 6.951, 13.055], [2.857, 1.92, 16.15], [7.018, 4.469, 15.923], [7.885, 9.959, 17.646], [1.383, 5.106, 18.958], [9.784, 6.016, 18.496], [0.74, 9.818, 14.762], [0.508, 3.197, 15.776], [7.906, 7.502, 18.114], [4.138, 5.306, 18.944], [8.775, 3.247, 14.832]]}, "structure_after_r2SCAN": {"cell_angstrom": [10.5, 10.5, 29.0], "elements": "Si O O O O O Si Si Si O O Si O O O O Si O Si O O Si Si O O O Si O O Si O O Si Si O Si O Si O O Si Si Si O O O O O Si O O O O O O O O O Si O O O Si O Si O Si O O O Si O Hf Hf Hf O O O O O O O O O O O O Hf Hf Hf O O Hf Hf Hf O Hf Hf O Hf Hf O O O O O Hf O O O Hf Hf O Hf O O O Hf O Hf O O O O O O O O Hf O O O O O O Hf Hf Hf O Hf O O O O Zr Gd O O O Zr O Gd O O O O Gd O O Gd Gd Gd O O O", "tags": "111000101110100101011000000101000111100011001001010100101011011010010101222211222112211111121122212121211122111121112212211112222212212122211122111111111111111111111", "positions_angstrom": [[9.127, 4.569, 11.102], [0.171, 4.13, 11.246], [4.175, 0.265, 9.602], [1.648, 9.165, 5.447], [3.771, 7.743, 5.069], [7.476, 1.032, 5.71], [3.184, 2.582, 11.917], [8.667, 5.42, 8.123], [7.353, 6.007, 13.157], [2.018, 1.785, 11.128], [6.668, 1.377, 13.654], [5.131, 8.196, 5.856], [6.568, 8.497, 15.942], [7.151, 5.95, 8.004], [3.136, 3.356, 7.013], [6.465, 7.294, 12.764], [9.757, 3.975, 6.101], [8.975, 5.206, 9.658], [4.71, 3.02, 6.985], [4.577, 2.445, 11.067], [1.908, 4.337, 9.203], [0.182, 9.459, 6.063], [2.316, 7.725, 5.766], [6.136, 0.165, 7.732], [9.752, 8.157, 5.726], [8.655, 4.036, 7.29], [6.038, 0.501, 6.173], [2.299, 9.677, 11.097], [9.465, 2.635, 5.296], [1.586, 4.727, 10.743], [4.958, 1.707, 6.047], [1.26, 6.576, 5.346], [10.224, 6.617, 5.911], [3.743, 9.405, 10.425], [3.353, 2.056, 13.398], [5.069, 1.658, 9.75], [6.617, 4.57, 13.436], [5.891, 5.716, 7.015], [1.317, 1.88, 8.314], [0.708, 3.971, 6.818], [7.118, 10.457, 8.993], [3.885, 3.319, 16.585], [0.189, 0.71, 8.473], [9.818, 6.382, 7.482], [4.841, 9.144, 14.104], [0.458, 9.828, 7.639], [9.933, 0.17, 5.347], [6.602, 1.103, 10.004], [9.016, 1.282, 6.064], [2.724, 4.168, 11.804], [6.062, 6.858, 5.84], [0.127, 0.393, 10.056], [9.345, 1.273, 7.684], [4.539, 5.926, 7.906], [3.638, 7.973, 9.645], [2.402, 7.455, 7.376], [0.829, 5.196, 14.109], [9.585, 5.311, 5.173], [1.194, 0.387, 11.306], [7.715, 5.021, 18.085], [4.741, 8.423, 7.427], [4.906, 9.119, 11.532], [7.901, 8.714, 16.756], [5.104, 2.772, 8.529], [5.059, 8.146, 12.829], [5.697, 9.625, 5.35], [1.774, 3.389, 7.883], [1.571, 6.291, 11.154], [5.662, 4.224, 6.415], [2.867, 4.552, 16.702], [3.788, 7.325, 8.183], [8.142, 9.361, 9.182], [4.368, 4.843, 23.476], [7.869, 10.095, 23.494], [6.118, 2.178, 22.38], [7.868, 1.063, 22.102], [4.01, 0.23, 19.102], [5.015, 0.261, 16.775], [6.12, 8.801, 23.864], [4.37, 3.59, 21.891], [7.872, 8.844, 21.909], [5.667, 6.056, 16.682], [3.073, 7.076, 15.918], [6.116, 5.99, 23.909], [6.115, 0.744, 23.916], [0.126, 1.1, 15.945], [6.0, 2.295, 20.188], [2.7, 6.358, 17.771], [4.494, 8.976, 19.857], [6.077, 6.254, 18.597], [6.12, 7.632, 20.219], [4.368, 1.062, 22.094], [7.728, 2.874, 13.246], [2.908, 0.54, 17.432], [4.368, 10.097, 23.491], [0.868, 1.064, 22.095], [0.868, 4.844, 23.482], [7.88, 3.621, 19.712], [4.371, 8.842, 21.908], [6.04, 1.034, 18.396], [7.867, 4.842, 23.48], [1.057, 7.706, 18.123], [2.618, 0.747, 23.912], [9.553, 2.277, 20.21], [6.338, 10.113, 19.768], [2.635, 2.772, 20.23], [2.62, 7.433, 22.389], [9.615, 3.551, 23.855], [1.331, 10.49, 18.511], [6.213, 4.8, 20.037], [4.444, 3.703, 19.856], [0.843, 8.899, 19.692], [9.621, 8.803, 23.865], [7.995, 8.968, 19.806], [7.611, 2.287, 18.115], [0.335, 2.976, 17.878], [7.869, 6.318, 22.096], [9.618, 2.181, 22.384], [10.198, 5.45, 16.442], [9.62, 7.434, 22.39], [2.62, 5.991, 23.909], [2.801, 9.772, 15.926], [9.588, 10.058, 19.674], [9.649, 7.653, 20.258], [9.327, 8.403, 15.962], [2.62, 3.551, 23.847], [0.864, 3.591, 21.898], [9.62, 0.746, 23.916], [2.618, 2.18, 22.378], [7.868, 3.591, 21.894], [2.676, 8.084, 20.259], [9.618, 5.991, 23.91], [0.87, 6.316, 22.095], [4.382, 7.981, 18.087], [0.869, 8.841, 21.908], [4.52, 8.389, 16.039], [0.868, 10.098, 23.49], [6.119, 7.433, 22.388], [6.117, 3.549, 23.849], [10.002, 6.584, 14.922], [4.5, 2.729, 18.039], [0.794, 7.799, 13.905], [4.37, 6.316, 22.091], [2.618, 8.803, 23.862], [0.742, 3.598, 19.745], [9.685, 1.077, 18.011], [8.624, 5.744, 12.155], [9.506, 4.764, 20.012], [8.302, 3.228, 11.403], [2.03, 6.443, 13.081], [0.585, 0.238, 12.777], [4.828, 1.008, 14.58], [8.065, 6.256, 14.612], [5.199, 3.231, 15.646], [3.906, 7.03, 12.952], [2.845, 2.108, 16.157], [7.061, 4.513, 15.987], [7.85, 10.14, 17.591], [1.386, 5.29, 18.924], [9.776, 6.216, 18.464], [0.741, 9.93, 14.768], [0.579, 3.36, 15.726], [7.844, 7.695, 18.129], [4.13, 5.5, 18.966], [8.822, 3.335, 14.802]]}, "run_times": ["melt and quench of 2 cells with the learned potential PET-MAD, 64 runs (165 atoms): 2,067 to 12,737 s each on 4 vCPUs (AMD EPYC, Intel Xeon).", "r²SCAN relaxation in VASP, 128 runs (165 atoms): 1,001 to 4,158 s each on 16 vCPUs (AMD EPYC, Intel Xeon).", "HSE06 single point in VASP, 4 runs (165 atoms): 1,374 to 1,859 s each on 16 vCPUs (AMD EPYC, Intel Xeon)."]}